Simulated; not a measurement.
{"formula": "MgCr2O6", "space_group": "Amm2", "property": "piezoelectric response", "method": {"name": "r²SCAN+U (U = 1 eV on Cr), from the Berry phases and stresses of strained cells, the Born charges and the vibrations at Γ, at 0 K, with those charges from Berry phases, and with the electronic permittivity in HSE06, in its magnetic order", "program": "dft", "known_error": "In our tests of r²SCAN on three crystals like wurtzite, d₃₃ was 2 to 20% from the measured one, and a soft crystal's coefficients, or those whose electrons' and atoms' parts largely cancel, can be much further off; none of those tests was on a magnet."}, "notes": ["Perturbation theory here doesn't take r²SCAN with spin, so the electronic permittivity, on which k² and g rest in part, is HSE06's. In our tests HSE06's electronic permittivity was 5% below the measured one in MnO, and 7 to 25% below PBEsol+U's in four oxides.", "The coefficients are the independent ones of one domain, in Voigt's notation, with x along a and y in the plane of a and b. e is for a held strain, and d for a free crystal. Both change sign in the inverted crystal.", "The remaining notes are on the crystal's structure and ground state.", "In our tests on oxides, the gap in r²SCAN with a U missed measured ones by 0.5 eV on average, and was about as often too wide as too narrow.", "r²SCAN+U can choose the wrong magnetic order, or give one to a crystal that really has none."], "caution": "The crystal's structure or ground state is in some doubt; see the notes after the results.", "structure": {"cell": {"a": 5.06, "b": 5.399, "c": 9.589}, "sites": [["Mg", "2a", 0, 0, 0], ["Cr", "2a", 0, 0, 0.3749], ["Cr", "2b", 0.5, 0, 0.5066], ["O", "2a", 0, 0, 0.2071], ["O", "2b", 0.5, 0, 0.668], ["O", "8f", 0.2429, 0.2186, 0.4438]], "relaxed_in": "r²SCAN+U (U = 1 eV on Cr)", "starting_structure": "a calculated one from the Alexandria database"}, "values": {"largest_longitudinal_e_C_per_m2": 0.31, "largest_longitudinal_d_pC_per_N": 5.9, "largest_shear_d_pC_per_N": 12.3, "size_of_hydrostatic_d_pC_per_N": 2.5, "largest_longitudinal_g_mV_m_per_N": 141, "largest_thickness_coupling_k2_percent": 3.0, "largest_shear_thickness_coupling_k2_percent": 5.0, "largest_clamped_film_e31f_C_per_m2": 0.38, "largest_harvesting_figure_GPa": 3.5, "e_C_per_m2": {"e15": -0.04, "e24": -0.14, "e31": 0.03, "e32": -0.19, "e33": 0.31}, "d_pC_per_N": {"d15": -7.4, "d24": -12.3, "d31": 0.0, "d32": -3.4, "d33": 5.9}, "elastic_constants_GPa": {"C11": 210, "C12": 31.8, "C13": 24.2, "C22": 141, "C23": 48.2, "C33": 80.4, "C44": 11.3, "C55": 4.8, "C66": 23.9}}, "ground_state": {"method": "r²SCAN+U", "program": "dft", "energy_above_hull_meV_per_atom": 84, "magnetic_order": "ferromagnetic", "kind_of_order_is_decided_in_this_method": false}, "notes_on_the_results": {"notes": ["The longitudinal e is largest in size along c, at +0.31 C/m². Of that, −0.07 comes from the electrons with the atoms held, and +0.38 from the atoms' shifts, to which the vibration at 256 cm⁻¹ (49% Cr, 31% Mg and 20% O, by kinetic energy) gives +0.34.", "A plate's most nearly longitudinal thickness vibration has a coupling k² of up to 3.0%, with the plate's normal along c. Along it, the static permittivity with the cell held is 4.5, and the stiffness against stretching is 80 GPa. A shear thickness vibration's k² is up to 5.0%, with the normal along (x, y, z) = (0.00, 0.48, 0.88). Its motion is along (x, y, z) = (0.00, 0.85, −0.52), with an e of 0.23 C/m² in size and a stiffness at zero field of 25.1 GPa. The static permittivity along that normal is 4.4.", "In a film that its substrate holds in the plane, the transverse coefficient e₃₁,f, which is the charge on its faces for a stretch in the plane, is up to 0.38 C/m² in size, with the film's normal along c. With that normal, e₃₁,f is −0.38 C/m² for a stretch along (x, y, z) = (0.00, 1.00, 0.00), against −0.06 for one across that. Of the −0.38, +0.08 comes from the electrons with the atoms held, and −0.46 from the atoms' shifts, to which the vibration at 367 cm⁻¹ (58% Mg, 27% Cr and 15% O, by kinetic energy) gives −0.38. The harvesting figure e₃₁,f²/ε is up to 3.5 GPa, with the normal along c, where the film's relative permittivity is 4.6.", "In size, the largest longitudinal d is 5.9 pC/N, along c. The largest voltage coefficient g of a plate with electrodes on its faces, which is d over the free crystal's permittivity, both along its normal, is 141 mV m/N, along c. The largest shear coefficient of any cut is 12.3 pC/N in size, with the field along b, and the shear in a plane that contains the field. The hydrostatic coefficient, which is the polarisation that an equal pressure on all sides gives, is 2.5 pC/N in size. For a field along the polar axis, in whichever sense gives the larger result, the least of the three principal strain coefficients is −3.4 pC/N.", "For comparison, the crystal was relaxed again and calculated wholly in PBEsol, with a U of 2.8 eV on Cr. Its volume there is 0.7% larger. Its gap on the k-mesh is then 2.26 eV. That gives a largest longitudinal e of 0.30 C/m² and d of 6.1 pC/N. That relaxation, and any run in PBEsol with phonons or Berry phases, count in this record's times, but not in its values.", "The remaining notes are on the crystal's structure and ground state.", "The magnetic order is undecided, since the lowest states are too close to rank with confidence.", "The gap depends on the order: in r²SCAN+U and on the same k-points, another state, with opposed spins and no net moment, has a gap that is 0.15 eV wider."]}, "run_times": {"this_property": ["r²SCAN+U finite-difference Γ-point phonons with their ground state (9 atoms, 120 k-points, spin-polarised): 91 s on 16 vCPUs (AMD EPYC).", "r²SCAN+U single point with Berry-phase polarisation, 18 runs (9 atoms, spin-polarised): from 17 s to 27 s (both of those: 6×6×6 k-mesh) on 4 vCPUs (AMD EPYC), summing to 6.6 min.", "r²SCAN+U single point with Berry-phase polarisation, 11 runs (9 atoms, 6×6×6 k-mesh, spin-polarised): 14 to 21 s each on 16 vCPUs (AMD EPYC), summing to 3.1 min.", "HSE06 single point (9 atoms, 36 k-points, spin-polarised): 56 s on 16 vCPUs (Intel Xeon).", "HSE06 DFPT permittivity and Born charges with their ground state (9 atoms, 36 k-points, further k-points of its own for the field's response, spin-polarised): 2.6 min on 16 vCPUs (Intel Xeon).", "PBEsol+U single point, 5 runs (9 atoms, spin-polarised): from 6 s (72 k-points) to 19 s (300 k-points) on 4 vCPUs (AMD EPYC), summing to 47 s.", "PBEsol+U search for the lowest filling of the orbitals, 2 runs (9 atoms, 3×3×3 k-mesh, spin-polarised, light settings): 5 to 10 s each on 4 vCPUs (AMD EPYC).", "PBEsol+U relaxation (9 atoms, 72 k-points, spin-polarised, 6 steps): 15 s on 4 vCPUs (AMD EPYC).", "PBEsol+U single point with band energies, 3 runs (9 atoms, 300 k-points, spin-polarised): from 20 s (bands at 6 k-points) to 32 s (bands at 102 k-points) on 4 vCPUs (AMD EPYC), summing to 74 s.", "PBEsol+U DFPT Γ-point phonons, permittivity and Born charges with their ground state (9 atoms, 120 k-points, further k-points of its own for the field's response, spin-polarised): 31 s on 16 vCPUs (AMD EPYC).", "PBEsol+U single point with Berry-phase polarisation, 7 runs (9 atoms, 5×5×5 k-mesh, spin-polarised): 9 to 16 s each on 4 vCPUs (AMD EPYC), summing to 87 s.", "Together these used 3.0 vCPU-hours."]}}